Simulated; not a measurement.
{"formula": "Ti5IrZn4", "space_group": "P4/mmm", "property": "electric field gradients and quadrupole couplings", "method": {"name": "r²SCAN", "program": "dft", "known_error": "These runs use's own PAW data, which differ from the ground state's."}, "notes": ["The gradients are for atoms at rest. Vzz is the tensor's principal value of largest size. A coupling is the size of eQVzz/h, for the isotope's tabulated quadrupole moment Q (Stone, IAEA, INDC(NDS)-0833, 2021). A site's number counts its element's sites in the structure's order.", "Spin–orbit coupling is left out, which can move the gradients at and beside Ir. In our tests it moved some heavy elements' by next to nothing, and Bi's in Bi₂Se₃ by over half."], "structure": {"cell": {"a": 3.119, "c": 15.543}, "sites": [["Ti", "1a", 0, 0, 0], ["Ti", "2g", 0, 0, 0.2009], ["Ti", "2g", 0, 0, 0.4019], ["Ir", "1d", 0.5, 0.5, 0.5], ["Zn", "2h", 0.5, 0.5, 0.1001], ["Zn", "2h", 0.5, 0.5, 0.3005]], "relaxed_in": "r²SCAN", "starting_structure": "a calculated one from the Alexandria database"}, "values": {"sites": {"Ti1": {"Vzz_1e21_V_per_m2": -0.16, "asymmetry": 0.0, "isotope": "49Ti", "quadrupole_coupling_size_MHz": 0.968, "highest_NQR_line_MHz": 0.207}, "Ti2": {"Vzz_1e21_V_per_m2": -0.17, "asymmetry": 0.0, "isotope": "49Ti", "quadrupole_coupling_size_MHz": 1.03, "highest_NQR_line_MHz": 0.22}, "Ti3": {"Vzz_1e21_V_per_m2": -0.19, "asymmetry": 0.0, "isotope": "49Ti", "quadrupole_coupling_size_MHz": 1.12, "highest_NQR_line_MHz": 0.241}, "Ir": {"Vzz_1e21_V_per_m2": -16.8, "asymmetry": 0.0, "Vzz_axis": "along c", "isotope": "191Ir", "quadrupole_coupling_size_MHz": 331, "highest_NQR_line_MHz": 166}, "Zn1": {"Vzz_1e21_V_per_m2": 0.33, "asymmetry": 0.0, "isotope": "67Zn", "quadrupole_coupling_size_MHz": 0.972, "highest_NQR_line_MHz": 0.292}, "Zn2": {"Vzz_1e21_V_per_m2": 1.24, "asymmetry": 0.0, "isotope": "67Zn", "quadrupole_coupling_size_MHz": 3.66, "highest_NQR_line_MHz": 1.1}}}, "ground_state": {"method": "r²SCAN", "program": "dft", "energy_above_hull_meV_per_atom": 60, "magnetic_order": "none"}, "notes_on_the_results": {"notes": ["By Löwdin's projections in the DFT code, Ir's d orbitals hold 8.02 electrons, and dxy + dx²−y² − (dxz + dyz)/2 − dz² is +0.01, with z along the axis of Vzz. These counts move charge from anions to cations, so they compare only between sites with like neighbours, and to about 0.03 electron. A positive imbalance makes Vzz more positive, but uneven p orbitals, which aren't counted, often outweigh it.", "The gradient at Ir is less sure than the known error says.", "At Ti1, Ti2, Ti3, Zn1 and Zn2, a coarser mesh of k-points may change the gradient by up to a quarter, or by 0.04 × 10²¹ V/m² where it is small."]}, "run_times": {"this_property": ["r²SCAN single point with electric field gradients (10 atoms, 2,646 k-points): 2.1 min on 4 vCPUs (Intel Xeon).", "r²SCAN single point with electric field gradients on a coarser k-mesh as a check (10 atoms, 1,200 k-points): 66 s on 4 vCPUs (Intel Xeon).", "r²SCAN single point (10 atoms, 576 k-points): 30 s on 4 vCPUs (AMD EPYC).", "Together these used 15 vCPU-minutes."]}}